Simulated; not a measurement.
{"step": "SiH3CH3* → CH3* + SiH3*", "covered_by": "Mo*, 24 in the cell, or 17.7 a nm²", "face": "Mo₃Si(110)", "about": "Part of a network of reactions for the thermal atomic layer deposition of Mo3Si on itself. The slab was cut from the crystal at rev-vdW-DF2's lattice (a = 4.891 Å), and is 6.7 Å thick, with its lowest 44% of atoms held and Si outermost. In rev-vdW-DF2 it had the lowest surface energy of 15 endings of 5 low-index faces that aren't polar, each in its smallest cell, at chemical potentials midway between those of the film's equilibria with its two neighbouring solids. In rev-vdW-DF2's tests of this slab with Cl, CO and an adatom, a finer k-mesh than the energies' moved an energy of adsorption by up to 0.008 eV (0.5%), a wider cell (where the site was the same) by 0.005 eV (0.3%), and more held layers by 0.05 eV (3.1%), where the percentages are of those energies' mean size.", "method": "Plane-wave PAW DFT in our DFT code. rev-vdW-DF2 made the structures and vibrations, from starts that learned potentials proposed, and r²SCAN+rVV10, optB88-vdW and RPBE are single points on those structures. optB88-vdW is close kin to rev-vdW-DF2, so their agreement shows little. RPBE has no dispersion, so it binds large fragments too weakly, to the slab and to each other. A star marks what is adsorbed. Energies are electronic, with no zero-point energy unless they say so. PET-MAD ran with D3 dispersion. The slab is Mo48Si24, with its lowest 32 atoms held, in a cell of 1.35 nm² by 27.5 Å, with a dipole correction. Its k-mesh is 2×2 shifted for structures and 3×3 shifted for energies, which are extrapolated from a Gaussian smearing of 0.2 eV. Each energy had a search for lower electronic states. rev-vdW-DF2's also tested for a magnet, and the other methods have spin only where it found one. In a bond or a structure the slab's atoms are marked (s) and the layer's (l), and z is from the slab's highest atom under the layer alone. Atoms count as bonded within 1.22 times the sum of their covalent radii plus 0.1 Å, and hollows of different stacking aren't told apart. The layer serves as the surface. Its atoms stay near their places in the lowest arrangement found in which all touch the slab, and none of the slab's moves by over about 1.8 Å. Each energy is taken against that layer alone. Whatever the equation names is added to the whole layer. Whether such a layer would form, or last at a process's temperature, isn't tested here. Each reactant and product is at its lowest found, in a cell of its own with the whole layer.", "the_layer_alone_in_rev-vdW-DF2": {"copies_by_their_bonds": {"Mo to 3 Mo and 3 Si": 8, "Mo to 2 Mo and 2 Si": 8, "Mo to 1 Si": 8}, "contacts_of_bonding_length_between_copies": {"Mo–Mo": 80}}, "search": "The learned potential PET-MAD began 36 scans and 80 guesses with the bonds half made, and refined the lowest.", "known_errors": ["Against 15 barriers of small molecules on Ru, Rh, Ir and NiAl, derived from measurements (three are those of functionals that match molecular beams, one of them RPBE), the mean absolute error was 0.41 eV (46% of the mean size) in rev-vdW-DF2, 0.50 (55%) in r²SCAN+rVV10, 0.35 (39%) in optB88-vdW and 0.16 (18%) in RPBE. On average rev-vdW-DF2 put the 7 from the gas 0.56 eV (77%) too low, the 5 splittings on the surface 0.29 eV (31%) too low and the 3 recombinations 0.28 eV (22%) too high. In rev-vdW-DF2, 29 differences between them of over 0.2 eV (0.87 on average) were 58% off, and 86% had the right sign. So rev-vdW-DF2 missed our pass mark (0.2 eV and 25%, with differences under 50% off and 85% right in sign). RPBE met it. Trends between faces are barely tested. No measured case had a halogen, a precursor or a large ligand, or was on Mo or a silicide.", "That check is of clean faces. Among spectators only two values were checked, water's binding among O on Ru and CO's barrier to burning among O on Rh (with 0.44 of a layer, against the measured 0.5), and the mean absolute error was 0.18 eV (20% of the mean size) in rev-vdW-DF2, 0.33 (37%) in r²SCAN+rVV10, 0.18 (21%) in optB88-vdW and 0.27 (30%) in RPBE. These are too few for a pass.", "A lower arrangement may exist. A fragment that is no step's reactant has seldom had such a start.", "Of 161 random states and tops on covered faces, a search twice as long from another seed found one lower by over 0.1 eV for 29 (18%), by 1.12 eV at most, and only a higher one for 25. It found one for 1 of the 2 that had none.", "In 14 random cases with no spin in the narrower cells, VASP's r²SCAN+rVV10 gave the saddles' heights over their two ends within 0.008 eV of this program's on average (1.0% of their mean size), and 0.04 eV at worst."], "outcome": "Its barrier is unknown, which doesn't show that the step is slow. DFT converged no saddle on the lowest proposed path, and gave no sound estimate of its top.", "notes": ["SiH3CH3* has no energy on this layer, as no state was found in which both stay whole."], "doubts": ["Some of these results are doubtful; see the notes after them."], "notes_on_the_results": {"doubts": ["In rev-vdW-DF2 2 of 3 starts of SiH3* didn't stay as they were. The lowest of those became 3 H* + Si*, 2.55 eV below the given state, which may be short-lived."]}, "run_times": ["a search for a fragment's layers with the learned potential PET-MAD (100 atoms): 3,486 s on 16 vCPUs (AMD EPYC).", "anneals by molecular dynamics, and relaxations with a learned potential, and not DFT (96 atoms): 92 s on one shared H100.", "relaxations with a learned potential, and not DFT (96 atoms): 1 s on one shared H100.", "rev-vdW-DF2 relaxation of a slab in our DFT code, 4 runs (96 atoms): 214 to 279 s each on 16 vCPUs (AMD EPYC).", "rev-vdW-DF2 single point on a slab in our DFT code, with a search for lower electronic states, 3 runs (96 atoms): 47 to 643 s each on 16 vCPUs (AMD EPYC, Intel Xeon).", "a search for a fragment's poses with the learned potential PET-MAD (104 atoms): 681 s on 16 vCPUs (AMD EPYC).", "a search for a step's saddles with the learned potential PET-MAD (104 atoms): 6,124 s on 16 vCPUs (Intel Xeon).", "rev-vdW-DF2 search for a saddle and its ends in our DFT code, with the learned potential PET-MAD choosing the steps (104 atoms): 3,954 s on 16 vCPUs (Intel Xeon).", "r²SCAN+rVV10 single point on a slab in our DFT code, with a search for lower electronic states (96 atoms): 383 s on 16 vCPUs (Intel Xeon).", "optB88-vdW single point on a slab in our DFT code, with a search for lower electronic states (96 atoms): 114 s on 16 vCPUs (Intel Xeon).", "RPBE single point on a slab in our DFT code, with a search for lower electronic states (96 atoms): 61 s on 16 vCPUs (AMD EPYC).", "rev-vdW-DF2 relaxation of a held top in our DFT code, with the learned potential PET-MAD choosing the steps (104 atoms): 440 s on 16 vCPUs (Intel Xeon)."]}